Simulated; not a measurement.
{"material": "amorphous AlN", "defect": "Cu in place of Al", "method": "These results are calculated by density functional theory, in the hybrid HSE06 unless a key names another functional. The film is modelled by 6 periodic cells, with no surface, which were chosen from 12 for a low energy and a wide gap. First the learned potential PET-MAD-S 1.6 quenched them from the melt at about 100 K/ps, with springs to keep hot anions from pairing. r²SCAN then aged each by keeping whichever of over 100 local disturbances lowered it, and r²SCAN+rVV10 relaxed it to zero stress. Plain r²SCAN then relaxed its atoms once more. Each site is a random Al atom of a cell. The film only relaxes about the defect, and isn't melted or annealed with it, so an impurity that was there during growth may be bonded otherwise. Our plane-wave PAW DFT code relaxed each charge at fixed volume and spin, first in r²SCAN (500 eV) from distorted starts and from the neighbouring charges' structures, and then in HSE06 (450 eV) from the best of those, at the k-point (¼, ¼, ¼), with Γ too for the band edges. Spin–orbit coupling and zero-point motion are left out. Charged cells have Kumagai and Oba's correction, and vertical levels that of Gake et al., both in our own code, with the film's dielectric constants from perturbation theory in r²SCAN, at Γ in one to three of its cells.", "known_error": "In our tests, mostly on vacancies, H and main-group guests in oxides and nitrides, a site's thermodynamic level in HSE06 moved by 0.05 eV in VASP at the same structures (root mean square), by 0.2 in a cell four times as large, and by 0.2 with 60% more starts, which moved a mean of six sites by 0.1. Most hardly moved, and a few by 1 eV or more. Those starts moved HSE06's vertical levels by 0.4 eV, and formation energies in both HSE06 and r²SCAN by 0.2, apart from two sites in Si₃N₄. Where we compared them, HSE06's gaps of such cells lay from about 1.5 eV under measured ones (SiO₂ and AlN) to about 1 over (Nb₂O₅), so whether a level near an edge is in a real film's gap isn't settled.", "check_against_measurements": "We found no measured level of an identified defect in an amorphous nitride. In HSE06, eleven vertical levels in amorphous oxides were 0.9 eV from measured absorption, photoemission and detrapping energies (root mean square), which misses our bar of 0.6, though an absorption also has the attraction that these leave out. The error in a change was 1.2 eV, against 2.1 for predicting none. HSE06's thermodynamic levels in two silicate glasses failed against redox potentials in melts: under 80% of pairs were in order, and changes were worse than predicting none. A melt compensates each charge and these cells don't, and the errors follow the defect's charge, by about 1 eV for each unit.", "definitions": "A level is the Fermi level at which two relaxed charges are equal in energy, whatever barrier lies between them. A vertical level keeps the atoms of its first charge, and has no attraction between electron and hole. Each method's edges are its own highest filled and lowest empty levels of the same cell with nothing added. They can be tail states, and they and the film's own traps can lie on the miscoordinated atoms that a fast quench leaves. U is the level at which a charge gains an electron less that at which it loses one. It is given only at sites where every carrier is on or beside the defect, and the spin on the Cu changes in both steps with no bond between anions made or broken, so its mean needn't be the difference of the mean levels. A carrier counts as spread if under about half of it lies in a sphere of 15 atoms' volume. So small a cell can't hold a shallow, hydrogen-like state. A state with no unpaired electron is spin-restricted. Each method has its own state of each charge, which is the lowest that it found, except that one with a spread carrier has to be 0.7 eV lower to count, and one with a carrier trapped elsewhere 0.5 eV. Charges that weren't tried can be lower, as the film itself can trap further carriers. A bond is any contact within 0.45 Å of the covalent radii's sum that no third atom bridges at over 80°. Formation energies have the Fermi level at the method's own valence edge, and exchange atoms with fcc Cu and fcc Al. They leave out what the glass itself gained, where undoing the defect shows a gain. If the Cu held all the change, its formal valence would be the charge plus 3. An atom's spin or share is that in its Voronoi cell.", "charges_tried": ["+1", "0", "−1", "−2"], "site": "1 of 6", "place_angstrom": [9.89, 7.21, 7.39], "bonds_of_the_Al_that_was_there_in_r2scan": "N at 1.89, N at 1.89, N at 1.93, N at 1.94 Å", "the_host_cells_atoms_by_number_of_bonds_in_r2scan": {"Al": {"3": 3, "4": 49, "5": 2}, "N": {"3": 2, "4": 51, "5": 1}}, "structure_before_relaxing_made_from_the_r2scan_host": {"lattice_angstrom": [[10.972, -0.127, -0.09], [-0.129, 10.337, -0.141], [-0.092, -0.14, 10.443]], "positions_angstrom": {"Al1": [5.47, 5.63, 4.34], "Al2": [7.01, 1.34, 4.86], "Al3": [6.74, 2.03, 1.72], "Al4": [10.19, 6.32, 4.29], "Al5": [3.84, 8.6, 9.27], "Al6": [10.75, 4.83, 9.37], "Al7": [0.8, 8.57, 9.4], "Al8": [9.38, 4.44, 1.67], "Al9": [1.65, 6.93, 5.14], "Al10": [2.84, 5.23, 2.66], "Al11": [7.05, 6.81, 0.55], "Al12": [7.99, 4.62, 7.83], "Al13": [0.64, 9.15, 3.95], "Al14": [5.4, 4.92, 1.94], "Al15": [7.62, 1.52, 7.86], "Al16": [5.3, 0.27, 7.46], "Al17": [8.82, 9.22, 3.79], "Al18": [3.38, 9.88, 4.87], "Al19": [5.1, 5.78, 8.97], "Al20": [0.51, 3.76, 3.93], "Al21": [2.85, 6.71, 0.05], "Al22": [0.71, 2.56, 0.64], "Al23": [5.67, 0.58, 10.02], "Al24": [2.01, 1.23, 3.03], "Al25": [10.78, 9.93, 0.9], "Al26": [3.81, 2.55, 0.87], "Al27": [4.61, 7.52, 6.63], "Al28": [10.83, 4.55, 6.49], "Al29": [7.0, 8.49, 8.48], "Al30": [8.34, 4.03, 4.35], "Al31": [1.98, 2.13, 6.27], "Al32": [9.34, 7.15, -0.18], "Al33": [4.79, 7.89, 2.25], "Al34": [5.08, 0.34, 2.57], "Al35": [6.36, 3.67, 9.68], "Al36": [7.57, 9.3, 1.2], "Al37": [2.52, 3.76, 8.76], "Al38": [2.58, 9.75, 1.14], "Al39": [0.64, 7.19, 1.79], "Al40": [4.37, 2.76, 3.86], "Al41": [7.81, 6.54, 2.83], "Al42": [3.14, 4.66, 5.68], "Al43": [10.6, 0.41, 8.47], "Al44": [9.1, 2.41, 10.29], "Al45": [0.74, 9.64, 6.51], "Al46": [8.67, 9.6, 6.28], "Al47": [2.26, 6.15, 7.94], "Al48": [7.73, 6.75, 5.73], "Al49": [2.4, 0.83, 9.16], "Al50": [5.85, 8.85, 4.79], "Al51": [9.99, 1.54, 5.62], "Al52": [9.47, 1.6, 2.7], "Al53": [5.18, 3.38, 6.76], "N54": [8.71, 6.1, 1.23], "N55": [3.77, 8.3, 0.71], "N56": [3.51, 0.99, 1.84], "N57": [4.13, 0.13, 9.01], "N58": [1.88, 8.89, 5.3], "N59": [8.19, 7.98, 7.05], "N60": [5.94, 7.04, 5.39], "N61": [6.19, 1.79, 6.59], "N62": [10.28, 0.98, 10.23], "N63": [6.8, 0.02, 8.61], "N64": [6.06, 4.54, 7.99], "N65": [1.33, 0.89, 7.56], "N66": [0.32, 3.02, 5.7], "N67": [9.24, 0.91, 7.22], "N68": [8.5, 4.9, 6.07], "N69": [7.76, 8.08, 10.09], "N70": [6.0, 5.39, 0.2], "N71": [1.4, 10.07, 10.19], "N72": [8.68, 7.36, 4.2], "N73": [1.93, 4.93, 4.28], "N74": [0.96, 4.72, 8.14], "N75": [0.52, 7.38, 3.55], "N76": [1.17, 9.91, 2.4], "N77": [2.24, 7.64, 8.94], "N78": [10.5, 3.85, 0.26], "N79": [7.4, 9.87, 4.85], "N80": [2.93, 1.44, 4.68], "N81": [0.0, 6.48, 6.11], "N82": [4.41, 6.22, 2.89], "N83": [2.27, 2.5, 10.09], "N84": [6.92, 4.95, 3.31], "N85": [10.84, 8.04, 0.34], "N86": [8.68, 2.14, 4.41], "N87": [3.38, 5.31, 9.24], "N88": [8.44, 2.71, 1.56], "N89": [4.63, 9.35, 6.15], "N90": [3.94, 3.73, 2.26], "N91": [9.92, 4.64, 3.47], "N92": [5.26, 7.59, 8.43], "N93": [9.4, 5.9, 8.72], "N94": [4.79, 4.11, 5.09], "N95": [5.9, 1.79, 3.42], "N96": [3.23, 3.27, 7.09], "N97": [8.01, 3.02, 8.94], "N98": [3.1, 6.41, 6.32], "N99": [10.26, 9.9, 5.0], "N100": [9.12, 10.03, 2.12], "N101": [0.51, 2.34, 2.6], "N102": [4.54, 9.26, 3.49], "N103": [6.39, 0.22, 1.23], "N104": [1.79, 5.93, 1.28], "N105": [6.67, 7.82, 2.07], "N106": [5.6, 2.51, 0.18], "N107": [10.71, 8.84, 7.85], "Cu108": [9.89, 7.21, 7.39]}}, "gap_in_hse06_ev": 3.72, "gap_in_r2scan_ev": 2.96, "levels": [{"charges": "+1/0", "above_valence_edge_in_hse06_ev": 0.67, "below_conduction_edge_in_hse06_ev": 3.05, "above_valence_edge_in_r2scan_ev": 0.18, "notes_on_hse06": ["Here a carrier lies mainly on the film's atoms beyond the defect's first neighbours at charge +1, in a trap that the film has anyway or that the defect made."]}, {"charges": "0/−1", "above_valence_edge_in_hse06_ev": 0.74, "below_conduction_edge_in_hse06_ev": 2.99, "above_valence_edge_in_r2scan_ev": 0.57}, {"charges": "−1/−2", "above_valence_edge_in_hse06_ev": 2.6, "below_conduction_edge_in_hse06_ev": 1.12, "above_valence_edge_in_r2scan_ev": 2.06}], "vertical_levels": [{"from_charge": "0", "to_charge": "−1", "above_valence_edge_in_hse06_ev": 1.31, "below_conduction_edge_in_hse06_ev": 2.42}, {"from_charge": "−1", "to_charge": "0", "above_valence_edge_in_hse06_ev": 0.22, "below_conduction_edge_in_hse06_ev": 3.5}, {"from_charge": "−1", "to_charge": "−2", "above_valence_edge_in_hse06_ev": 3.38, "below_conduction_edge_in_hse06_ev": 0.35}, {"from_charge": "−2", "to_charge": "−1", "above_valence_edge_in_hse06_ev": 1.75, "below_conduction_edge_in_hse06_ev": 1.98}], "u_by_charge_in_hse06_ev": {"−1": 1.86}, "states_in_hse06": [{"charge": "+1", "unpaired_electrons": 1, "carriers": "some trapped elsewhere in the film", "lowest_of_the_charges_tried_at_fermi_levels": "below 0.67 eV", "formation_energy_in_r2scan_ev": 5.15, "correction_included_in_hse06_ev": 0.26, "bonds_of_the_added_Cu": "N at 1.95, N at 1.95, N at 2.02, N at 2.04 Å", "atoms_with_most_spin": [{"atom": "N71", "spin": 0.7, "from_the_added_atom_angstrom": 4.5, "bonds": "Al at 1.83, Al at 1.85, Al at 1.88 Å"}, {"atom": "N59", "spin": -0.35, "from_the_added_atom_angstrom": 2.0, "bonds": "Al at 1.88, Al at 1.92, Al at 1.93, Cu at 1.95 Å"}, {"atom": "Cu108", "spin": 0.31}, {"atom": "N81", "spin": 0.11, "from_the_added_atom_angstrom": 2.0, "bonds": "Al at 1.85, Al at 1.91, Al at 1.93, Cu at 2.04 Å"}], "other_minima": [{"uncorrected_energy_over_this_in_hse06_ev": 0.13, "unpaired_electrons": 3}, {"uncorrected_energy_over_this_in_hse06_ev": 0.18, "unpaired_electrons": 1}, {"uncorrected_energy_over_this_in_hse06_ev": 0.38, "unpaired_electrons": 1}, {"uncorrected_energy_over_this_in_hse06_ev": 0.53, "unpaired_electrons": 3}], "unpaired_electrons_tried_in_either_method": [1, 3], "starts": {"HSE06": 7, "r²SCAN": 18}, "largest_force_ev_per_angstrom": 0.034, "relaxed_positions_of_atoms_that_moved_over_0.15_angstrom": {"Al7": [0.66, 8.55, 9.3], "Al25": [10.58, 9.86, 1.0], "Al49": [2.47, 0.91, 9.03], "N62": [10.42, 0.9, 10.26], "N71": [1.53, 10.0, 9.99], "N93": [9.28, 5.8, 8.72], "N107": [10.64, 8.95, 7.72]}}, {"charge": "0", "unpaired_electrons": 0, "carriers": "on or beside the defect", "lowest_of_the_charges_tried_at_fermi_levels": "above 0.67 eV and below 0.74 eV", "formation_energy_in_r2scan_ev": 5.33, "bonds_of_the_added_Cu": "N at 1.89, N at 1.92, N at 2.03, N at 2.07 Å", "other_minima": [{"uncorrected_energy_over_this_in_hse06_ev": 0.1, "unpaired_electrons": 2}], "unpaired_electrons_tried_in_either_method": [0, 2], "starts": {"HSE06": 2, "r²SCAN": 13}, "largest_force_ev_per_angstrom": 0.034, "relaxed_positions_of_atoms_that_moved_over_0.15_angstrom": {"N81": [0.14, 6.44, 6.1], "N93": [9.25, 5.8, 8.72], "N107": [10.67, 8.94, 7.74]}}, {"charge": "−1", "unpaired_electrons": 1, "carriers": "on or beside the defect", "lowest_of_the_charges_tried_at_fermi_levels": "above 0.74 eV and below 2.60 eV", "formation_energy_in_r2scan_ev": 5.9, "correction_included_in_hse06_ev": 0.12, "bonds_of_the_added_Cu": "N at 1.98, N at 1.98, N at 2.07, N at 2.10 Å", "atoms_with_most_spin": [{"atom": "Cu108", "spin": 0.59}, {"atom": "N59", "spin": 0.17, "from_the_added_atom_angstrom": 2.0, "bonds": "Al at 1.85, Al at 1.86, Al at 1.87, Cu at 1.98 Å"}], "unpaired_electrons_tried_in_either_method": [1], "starts": {"HSE06": 1, "r²SCAN": 10}, "largest_force_ev_per_angstrom": 0.046, "relaxed_positions_of_atoms_that_moved_over_0.15_angstrom": {"N81": [0.14, 6.41, 6.06], "N93": [9.26, 5.77, 8.77], "N107": [10.68, 8.98, 7.79]}}, {"charge": "−2", "unpaired_electrons": 0, "carriers": "on or beside the defect", "lowest_of_the_charges_tried_at_fermi_levels": "above 2.60 eV", "formation_energy_in_r2scan_ev": 7.95, "correction_included_in_hse06_ev": 0.61, "bonds_of_the_added_Cu": "N at 2.06, N at 2.08, N at 2.13, N at 2.22 Å", "unpaired_electrons_tried_in_either_method": [0, 2], "starts": {"HSE06": 1, "r²SCAN": 11}, "largest_force_ev_per_angstrom": 0.038, "relaxed_positions_of_atoms_that_moved_over_0.15_angstrom": {"Al7": [0.69, 8.58, 9.29], "Al46": [9.02, 9.47, 6.57], "Al47": [2.14, 6.18, 7.85], "N59": [8.04, 8.05, 7.11], "N81": [0.17, 6.37, 6.02], "N93": [9.22, 5.72, 8.83], "N107": [10.63, 9.06, 7.77], "Cu108": [10.01, 7.1, 7.52]}}]}